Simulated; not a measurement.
{"formula": "Cd3SiO5", "space_group": "P4/nmm", "property": "point defect", "of": {"defect": "As on Si's site"}, "method": {"name": "r²SCAN supercell at one k-point, searched from several starting structures in PBEsol, relaxed in VASP, given its energies by single points in our DFT code, corrected for its size, and set against HSE06's band edges", "program": "VASP 6.6.1 for the supercells' structures, with our DFT code for their energies, our DFT code for the band edges and the permittivity, and pydefect 0.10.1 for the correction", "known_error": "Twenty donors' levels were 0.15 eV from measured ones on average, but the seven deeper than 0.1 eV were 0.4 off and the worst 1.4; formation energies were 0.5 eV off for Schottky and Frenkel pairs, nearly all in halides, and a like calculation of neutral oxygen vacancies was 0.8 eV off. All those tests but the oxygen vacancies' had VASP's energies for the supercells, and not our DFT code's. The cells weren't relaxed again in our DFT code, which would usually change the energies only slightly."}, "notes": ["Charges from +1 to −1 were calculated, in a supercell of 72 atoms whose images lie 10.0 Å apart. There, at one mean-value k-point, away from Γ, VASP relaxed ten defect structures with PBEsol, and then, with r²SCAN, the best at each charge that the defect held. A relaxation stops, often at its first step in the second functional, once it is predicted to gain under 4 meV more in the first or 8 meV in the second, and that gain is counted. One that runs out of steps may have up to 50 meV left. The size correction (after Kumagai and Oba) uses a static permittivity of 9.4 to 19.2 by axis.", "The remaining notes are on the crystal's structure and ground state.", "The gap of an oxide of Zn, Cd, In or tetravalent Sn in r²SCAN is often half the real one."], "caution": "Some of these results are doubtful; see the notes after them.", "values": {"host_band_gap_eV": 2.52, "stable_charges": [1, 0], "transition_levels": [{"charges": "+1/0", "above_valence_band_eV": 2.5, "below_conduction_band_eV": 0.02, "kind": "shallow donor"}], "formation_energy_with_fermi_level_at_valence_band_top_eV": {"+1": -2.13, "0": 0.37}, "formation_energy_with_fermi_level_in_mid_gap_eV": -0.87, "growth_for_these_energies": {"favours_the_defect": "most", "chemical_potentials_from_elements_at_0_K_eV": {"As": -0.9, "Si": -5.79}, "in_equilibrium_with": ["solid CdO from the Materials Project", "solid Cd₂SiO₄ from the Materials Project", "solid Cd₃As₂O₆ (structure by analogy)", "solid Cd₃(AsO₄)₂ from the Materials Project"]}}, "structure": {"origin_choice": 2, "cell": {"a": 6.827, "c": 4.997}, "sites": [["Cd", "2c", 0.25, 0.25, 0.4647], ["Cd", "4d", 0, 0, 0], ["Si", "2b", 0.75, 0.25, 0.5], ["O", "2c", 0.25, 0.25, 0.8938], ["O", "8i", 0.25, 0.5607, 0.3008]], "relaxed_in": "r²SCAN", "starting_structure": "a calculated one from the Materials Project"}, "ground_state": {"method": "r²SCAN", "program": "our DFT code", "energy_above_hull_meV_per_atom": 1, "magnetic_order": "none"}, "notes_on_the_results": {"notes": ["Aligned by the mean electrostatic potential, HSE06's valence-band top lies 0.70 eV below r²SCAN's, and its conduction-band bottom 0.27 eV above r²SCAN's, whose gap is 1.54 eV with the supercell's settings. Unless it is said below, a deep level stays put while those edges move, so its depth changes by that edge's shift.", "The formation energies and levels are from single points in our DFT code with r²SCAN, at the same k-point, on the structures that VASP relaxed: the perfect cell's and the defect's at charges of +1 and −1. The elements' energies are our DFT code's too, as the chemical potentials are. The structures, the spins, the orbitals that decide which states count and the band masses are VASP's. So are r²SCAN's own gap and band edges above.", "The level (+1/0) is shallow: no deeper state of its electron was found by a search that began in PBEsol, and a hydrogen-like model with a calculated band mass of 0.28 free-electron masses binds it by roughly 0.017 eV.", "At a charge of +1, it has 4 O at 1.70 Å, where Si had 4 O at 1.63 Å.", "At a charge of −1 the extra electrons spread widely from each of the search's usual starting structures that settled in PBEsol, whose conduction band lies too low. So three distorted starting structures were relaxed again at a k-point where that band lies 1.10 eV higher. The lowest structure that kept those electrons localised was relaxed in r²SCAN at the usual k-point, and kept them there too.", "With the Fermi level at the valence-band top, the formation energy is 4.29 eV at a charge of −1. By these runs that charge is never stable, and in a larger cell the defect may not keep it.", "O₂ is taken as no richer than at 1000 K and 1 bar, and all else is at 0 K. With the Fermi level less than 2.13 eV above the valence-band top its energy is below zero, so it would form until it had pushed the Fermi level back.", "Only the nearest neighbours are listed, so longer bonds may be left out. HSE06 often makes so wide a gap too narrow, by a few tenths of an eV or, in the widest, by over 2 eV, so levels may lie further from one edge or both than is given, and one just inside the true gap may be missed. The edges' error also passes into the formation energies of charged states, and of those with a shallow or localised carrier."]}, "run_times": {"this_property": ["Our DFT code, r²SCAN single point (18 atoms, 48 k-points): 8 s on 4 vCPUs (Intel Xeon 6975P-C).", "Our DFT code, HSE06 single point with band energies (18 atoms, 54 k-points, bands at 1 k-point): 34 s on 16 vCPUs (AMD EPYC).", "Our DFT code, r²SCAN single point with band energies (18 atoms, 108 k-points, bands at 4 k-points): 18 s on 4 vCPUs (AMD EPYC).", "Our DFT code, r²SCAN DFPT Γ-point phonons, permittivity and Born charges with their ground state (18 atoms, 72 k-points, further k-points of its own for the field's response): 83 s on 16 vCPUs (AMD EPYC).", "pydefect, finite-size charge corrections, 10 runs: 2 to 3 s each on 4 vCPUs (AMD EPYC), summing to 26 s.", "Our DFT code, r²SCAN single point, 3 runs (72 atoms, 1 k-point): from 34 s to 37 s (charged cell) on 4 vCPUs (Intel Xeon), summing to 1.8 min.", "Its runs, timed or not, include those on the perfect crystal, and any on an element, but not those behind its hull of competing phases."]}}